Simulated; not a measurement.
{"material": "YC₂ on Si(110)", "family": "metallic compounds on silicon and germanium", "design": {"semiconductor": "Si", "face": "(110)", "contact": "YC2"}, "name": "YC₂ on Si(110)", "semiconductor": "Si", "semiconductor_face": "(110)", "contact": "YC2", "contact_structure": "relaxed from COD 1532420", "contact_space_group": "I4/mmm", "spin": "none, so any magnetic order is left out", "terminating_element": null, "segregated_element": null, "method": "Periodic cells of alternating semiconductor and contact, each with two interfaces and its own orientation of the contact, which takes the strain. The learned potential PET-MAD chose each cell's endings and arrangement. Our DFT code then relaxed all but the semiconductor's middle in r²SCAN (PAW, 480 eV). A barrier joins r²SCAN's Fermi level to the bulk's HSE06 band edges through the electrostatic potential in that middle, with spin–orbit coupling in the valence edge. It and the interface energy are means of the cell's two interfaces. The interface energy is against the bulk semiconductor and the strained contact, whose strain energy is the learned potential's, at the chemical potentials given, and against the pure element for any added atoms. A relaxation has settled once its forces are under 0.12 eV/Å and the next step promises under 0.03 eV, or once they are under 0.35 eV/Å and two steps have gained under 0.03 eV.", "check_against_measurements": {"summary": "This method failed its comparison with measurements on such contacts. Against published barriers of 12 compound contacts on Si and Ge, half of them sputtered nitrides and most with one reading, it was 0.30 eV off (root mean square). The difference between two contacts was 0.36 eV off, which is worse than the 0.26 eV of predicting none, and had the right sign in only 7 of 18 pairs that differ by 0.2 eV or more. Three of the nitrides, including the worst miss, had an amorphous layer at the interface, which the calculation lacks, but it fails without them too. SiGe and interface energies are unchecked. So these values are this method's, and aren't known to be a real contact's.", "properties": {}}, "notes": ["every interface is clean and at 0 K; the search lets the outer 3 to 4 Å of each crystal mix, which for a reactive metal can take up most or all of the contact, as that may be only 11 Å thick", "the search is short and can miss the lowest arrangement, and the barriers have no image lowering or band bending", "the k-mesh is shifted to leave out the zone's centre, so states at a band's very edge aren't sampled; a negative barrier means that the Fermi level lies in the band, and its size is rough", "VASP supplied the band edges' small steps from the k-mesh to the true extrema, and the spin–orbit shift"], "caution": "Some of these results are doubtful; see the notes after them.", "electron_barrier_eV": 0.39, "hole_barrier_eV": 0.73, "hse06_band_gap_eV": 1.12, "interface_energy_J_per_m2": 0.27, "values_are": "means over the cells", "cells_without_a_result": 0, "barrier_standard_error_eV": 0.14, "barrier_standard_error_is": "from these cells' scatter", "chemical_potentials_against_the_elements_eV": {"Si": 0.0, "Y": -0.67, "C": -0.34}, "cells": [{"contact_face": "(101)", "contact_strains_percent": [1.8, -2.9], "area_angstrom2": 104.6, "formula": "C64Si130Y40", "electron_barrier_eV": 0.77, "hole_barrier_eV": 0.35, "interface_energy_J_per_m2": 0.23, "k_mesh": [4, 2, 1], "largest_force_eV_per_angstrom": 0.106, "relaxation_settled": true, "thickest_mixed_layer_angstrom": 0.0, "contact_atoms": 104, "contact_atoms_over_3.6_angstrom_from_the_semiconductors": 83, "structure_from_the_learned_potential": {"lattice_angstrom": [[3.846, 5.44, 0.0], [-11.539, 10.879, 0.0], [-1.64, 5.583, 40.371]], "species": ["Y", "Y", "Y", "Y", "Y", "Y", "Y", "Y", "C", "C", "C", "C", "C", "C", "C", "C", "C", "C", "C", "C", "C", "C", "C", "C", "Y", "Y", "Y", "Y", "Y", "Y", "Y", "Y", "Si", "Si", "Si", "Si", "Si", "Si", "Si", "Si", "Si", "Si", "Si", "Si", "Si", "Si", "Si", "Si", "Si", "Si", "Si", "Si", "Si", "Si", "Si", "Si", "Si", "Si", "Si", "Si", "Si", "Si", "Si", "Si", "Si", "Si", "Si", "Si", "Si", "Si", "Si", "Si", "Si", "Si", "Si", "Si", "Si", "Si", "Si", "Si", "Si", "Si", "Si", "Si", "Si", "Si", "Si", "Si", "Si", "Si", "Si", "Si", "Si", "Si", "Si", "Si", "Si", "Si", "Si", "Si", "Si", "Si", "Si", "Si", "Si", "Si", "Si", "Si", "Si", "Si", "Si", "Si", "Si", "Si", "Si", "Si", "Si", "Si", "Si", "Si", "Si", "Si", "Si", "Si", "Si", "Si", "Si", "Si", "Si", "Si", "Si", "Si", "Si", "Si", "Si", "Si", "Si", "Si", "Si", "Si", "Si", "Si", "Si", "Si", "Si", "Si", "Si", "Si", "Si", "Si", "Si", "Si", "Si", "Si", "Si", "Si", "Si", "Si", "Si", "Si", "Si", "Si", "Y", "Y", "Y", "Y", "Y", "Y", "Y", "Y", "C", "C", "C", "C", "C", "C", "C", "C", "C", "C", "C", "C", "C", "C", "C", "C", "Y", "Y", "Y", "Y", "Y", "Y", "Y", "Y", "C", "C", "C", "C", "C", "C", "C", "C", "C", "C", "C", "C", "C", "C", "C", "C", "Y", "Y", "Y", "Y", "Y", "Y", "Y", "Y", "C", "C", "C", "C", "C", "C", "C", "C", "C", "C", "C", "C", "C", "C", "C", "C"], "cartesian_positions_angstrom": [[-2.301, 4.53, -16.962], [-5.37, 7.156, -17.024], [1.119, 5.93, -16.931], [0.604, 1.817, -16.94], [-7.613, 14.042, -16.925], [-8.129, 9.903, -16.917], [-4.804, 11.258, -16.912], [-1.821, 8.452, -16.87], [-0.04, 3.883, -15.83], [-2.613, 10.398, -15.718], [-8.762, 11.907, -15.71], [3.32, 5.203, -15.707], [-5.498, 13.246, -15.702], [0.445, 7.913, -15.698], [-5.95, 9.108, -15.721], [-3.547, 6.946, -15.627], [-0.309, 4.922, -15.076], [-9.095, 12.993, -15.063], [0.074, 8.976, -15.031], [-2.996, 11.452, -15.046], [3.01, 6.266, -15.005], [-5.814, 14.314, -15.006], [-6.248, 10.16, -15.001], [-2.551, 6.835, -14.806], [-3.969, 9.042, -14.158], [-1.47, 2.915, -14.073], [1.88, 4.094, -13.962], [-7.482, 7.993, -13.953], [-4.604, 5.435, -13.922], [-6.944, 12.097, -13.874], [-10.192, 10.844, -13.836], [-0.617, 6.721, -13.582], [-5.619, 8.314, -11.683], [-7.665, 9.778, -11.677], [-7.757, 14.844, -11.634], [-5.662, 13.631, -11.627], [-9.654, 13.319, -11.616], [-0.062, 3.936, -11.606], [-2.002, 8.385, -11.59], [-3.807, 9.916, -11.55], [-3.706, 4.057, -11.541], [-2.004, 2.435, -11.43], [-1.92, 6.862, -9.73], [-5.693, 6.934, -9.71], [-0.068, 5.354, -9.677], [-3.821, 5.479, -9.667], [-7.716, 16.173, -9.651], [-7.644, 10.929, -9.632], [-5.746, 12.36, -9.628], [-9.661, 12.151, -9.607], [-3.801, 11.056, -9.56], [1.9, 6.635, -9.51], [-1.901, 8.174, -7.747], [-3.835, 4.111, -7.727], [1.888, 2.685, -7.706], [-5.713, 8.215, -7.725], [-3.794, 9.584, -7.705], [-7.658, 9.549, -7.71], [-0.046, 4.042, -7.71], [-1.958, 2.675, -7.672], [-7.711, 14.915, -7.676], [-5.749, 13.634, -7.67], [-5.749, 12.246, -5.768], [-1.919, 6.818, -5.797], [-5.744, 6.828, -5.796], [-9.628, 12.227, -5.77], [1.903, 6.782, -5.748], [-7.68, 10.89, -5.773], [-3.836, 5.444, -5.779], [-3.818, 10.898, -5.76], [-11.557, 10.868, -5.772], [-0.02, 5.422, -5.785], [-7.693, 9.519, -3.846], [-3.846, 4.08, -3.846], [-3.846, 9.519, -3.846], [-7.693, 14.959, -3.846], [0.0, 4.08, -3.846], [-5.77, 13.599, -3.846], [-1.923, 8.159, -3.846], [-5.77, 8.159, -3.846], [-9.616, 13.599, -3.846], [-1.923, 2.72, -3.846], [-5.77, 12.239, -1.923], [-1.923, 6.8, -1.923], [-5.77, 6.8, -1.923], [-9.616, 12.239, -1.923], [1.923, 6.8, -1.923], [-7.693, 10.879, -1.923], [-3.846, 5.44, -1.923], [-3.846, 10.879, -1.923], [-11.539, 10.879, -1.923], [0.0, 5.44, -1.923], [-7.693, 9.519, 0.0], [-3.846, 4.08, 0.0], [-3.846, 9.519, 0.0], [-7.693, 14.959, 0.0], [0.0, 4.08, 0.0], [-5.77, 13.599, 0.0], [-1.923, 8.159, 0.0], [-5.77, 8.159, 0.0], [-9.616, 13.599, 0.0], [-1.923, 2.72, 0.0], [-5.77, 12.239, 1.923], [-1.923, 6.8, 1.923], [-5.77, 6.8, 1.923], [-9.616, 12.239, 1.923], [1.923, 6.8, 1.923], [-7.693, 10.879, 1.923], [-3.846, 5.44, 1.923], [-3.846, 10.879, 1.923], [-11.539, 10.879, 1.923], [0.0, 5.44, 1.923], [-7.693, 9.519, 3.846], [-3.846, 4.08, 3.846], [-3.846, 9.519, 3.846], [-7.693, 14.959, 3.846], [0.0, 4.08, 3.846], [-5.77, 13.599, 3.846], [-1.923, 8.159, 3.846], [-5.77, 8.159, 3.846], [-9.616, 13.599, 3.846], [-1.923, 2.72, 3.846], [-5.771, 12.24, 5.781], [-1.908, 6.815, 5.79], [-5.748, 6.822, 5.777], [-9.645, 12.221, 5.756], [1.903, 6.782, 5.772], [-7.705, 10.885, 5.767], [-3.83, 5.456, 5.744], [-3.826, 10.899, 5.765], [-11.565, 10.851, 5.787], [-0.016, 5.407, 5.808], [-5.738, 8.233, 7.674], [-3.823, 4.114, 7.66], [-7.695, 9.524, 7.684], [-7.744, 14.902, 7.706], [1.87, 2.659, 7.694], [-5.782, 13.597, 7.714], [-3.797, 9.576, 7.707], [-1.884, 8.184, 7.725], [-0.049, 4.031, 7.755], [-1.962, 2.654, 7.726], [-3.846, 5.594, 9.489], [-9.673, 12.08, 9.551], [-3.778, 11.017, 9.592], [-7.688, 10.826, 9.638], [-5.726, 6.984, 9.649], [1.856, 6.685, 9.647], [-5.783, 12.257, 9.662], [-7.768, 16.176, 9.684], [-1.877, 6.852, 9.69], [-0.056, 5.307, 9.76], [-3.826, 4.274, 11.351], [-2.174, 2.64, 11.516], [-9.68, 13.227, 11.534], [-3.736, 9.836, 11.579], [-5.634, 8.35, 11.617], [-1.865, 8.252, 11.627], [-7.722, 9.597, 11.652], [-7.81, 14.819, 11.653], [-5.727, 13.454, 11.7], [-0.047, 3.833, 11.693], [-7.126, 7.198, 13.867], [-0.752, 5.966, 13.858], [-6.543, 11.345, 13.907], [-9.848, 10.035, 13.92], [-1.084, 1.834, 14.003], [-3.734, 8.502, 14.03], [-4.182, 4.389, 14.093], [2.138, 3.283, 14.095], [-1.858, 3.804, 15.024], [-7.677, 9.165, 15.038], [-7.18, 13.302, 15.058], [1.44, 5.264, 15.049], [-4.91, 6.407, 15.049], [-4.381, 10.512, 15.078], [-10.498, 11.954, 15.111], [-1.476, 7.787, 15.115], [-2.255, 4.832, 15.727], [-7.995, 10.229, 15.735], [-4.711, 11.579, 15.752], [-7.506, 14.359, 15.764], [1.091, 6.298, 15.758], [-5.241, 7.456, 15.762], [0.674, 2.128, 15.812], [-1.843, 8.831, 15.823], [-0.063, 4.13, 16.938], [-5.349, 13.588, 16.954], [-2.52, 10.846, 16.963], [-5.859, 9.47, 16.971], [3.318, 5.469, 16.971], [-8.687, 12.214, 16.973], [-2.99, 6.767, 16.966], [0.4, 8.197, 17.01], [-6.519, 11.483, 18.301], [-7.032, 7.399, 18.301], [2.145, 3.354, 18.279], [-9.875, 10.138, 18.293], [-0.764, 6.092, 18.272], [-1.244, 2.026, 18.284], [-3.676, 8.765, 18.293], [-4.142, 4.734, 18.288], [-6.854, 12.542, 18.95], [-7.35, 8.457, 18.959], [1.786, 4.414, 18.912], [-10.236, 11.193, 18.933], [-1.104, 7.143, 18.93], [-1.59, 3.087, 18.926], [-3.997, 9.819, 18.954], [-4.479, 5.78, 18.953], [-5.153, 7.744, 20.23], [-1.78, 9.13, 20.196], [-8.03, 10.45, 20.234], [-4.671, 11.812, 20.222], [0.59, 2.322, 20.18], [-7.572, 14.551, 20.193], [-2.268, 5.091, 20.207], [1.093, 6.408, 20.194], [-5.832, 9.709, 21.504], [-2.446, 11.106, 21.462], [-8.8, 12.459, 21.427], [-5.369, 13.816, 21.472], [-0.081, 4.329, 21.454], [3.265, 5.671, 21.469], [-2.934, 7.109, 21.477], [0.42, 8.427, 21.454], [-6.18, 10.762, 22.156], [-6.655, 6.675, 22.177], [-9.156, 13.515, 22.074], [-9.574, 9.432, 22.107], [-0.392, 5.391, 22.11], [-0.918, 1.292, 22.115], [-3.275, 8.164, 22.14], [-3.724, 4.058, 22.101]]}, "structure_relaxed_in_r2scan": {"lattice_angstrom": [[3.846, 5.44, 0.0], [-11.539, 10.879, 0.0], [-1.646, 5.552, 40.348]], "species": ["Y", "Y", "Y", "Y", "Y", "Y", "Y", "Y", "C", "C", "C", "C", "C", "C", "C", "C", "C", "C", "C", "C", "C", "C", "C", "C", "Y", "Y", "Y", "Y", "Y", "Y", "Y", "Y", "Si", "Si", "Si", "Si", "Si", "Si", "Si", "Si", "Si", "Si", "Si", "Si", "Si", "Si", "Si", "Si", "Si", "Si", "Si", "Si", "Si", "Si", "Si", "Si", "Si", "Si", "Si", "Si", "Si", "Si", "Si", "Si", "Si", "Si", "Si", "Si", "Si", "Si", "Si", "Si", "Si", "Si", "Si", "Si", "Si", "Si", "Si", "Si", "Si", "Si", "Si", "Si", "Si", "Si", "Si", "Si", "Si", "Si", "Si", "Si", "Si", "Si", "Si", "Si", "Si", "Si", "Si", "Si", "Si", "Si", "Si", "Si", "Si", "Si", "Si", "Si", "Si", "Si", "Si", "Si", "Si", "Si", "Si", "Si", "Si", "Si", "Si", "Si", "Si", "Si", "Si", "Si", "Si", "Si", "Si", "Si", "Si", "Si", "Si", "Si", "Si", "Si", "Si", "Si", "Si", "Si", "Si", "Si", "Si", "Si", "Si", "Si", "Si", "Si", "Si", "Si", "Si", "Si", "Si", "Si", "Si", "Si", "Si", "Si", "Si", "Si", "Si", "Si", "Si", "Si", "Y", "Y", "Y", "Y", "Y", "Y", "Y", "Y", "C", "C", "C", "C", "C", "C", "C", "C", "C", "C", "C", "C", "C", "C", "C", "C", "Y", "Y", "Y", "Y", "Y", "Y", "Y", "Y", "C", "C", "C", "C", "C", "C", "C", "C", "C", "C", "C", "C", "C", "C", "C", "C", "Y", "Y", "Y", "Y", "Y", "Y", "Y", "Y", "C", "C", "C", "C", "C", "C", "C", "C", "C", "C", "C", "C", "C", "C", "C", "C"], "cartesian_positions_angstrom": [[-2.341, 4.592, -16.949], [-5.358, 7.173, -17.022], [1.12, 5.922, -16.918], [0.6, 1.819, -16.933], [-7.603, 14.064, -16.934], [-8.132, 9.902, -16.927], [-4.782, 11.252, -16.898], [-1.846, 8.445, -16.844], [-0.02, 3.888, -15.819], [-2.649, 10.384, -15.665], [-8.771, 11.907, -15.717], [3.329, 5.202, -15.694], [-5.497, 13.239, -15.698], [0.455, 7.897, -15.668], [-5.987, 9.131, -15.696], [-3.538, 6.931, -15.647], [-0.307, 4.908, -15.057], [-9.077, 12.998, -15.073], [0.109, 8.988, -15.056], [-3.004, 11.474, -15.046], [3.023, 6.273, -15.005], [-5.807, 14.309, -15.011], [-6.291, 10.173, -14.976], [-2.544, 6.825, -14.803], [-3.963, 8.971, -14.128], [-1.479, 2.909, -14.041], [1.896, 4.083, -13.921], [-7.512, 7.967, -13.905], [-4.589, 5.452, -13.916], [-6.98, 12.116, -13.805], [-10.19, 10.812, -13.795], [-0.668, 6.684, -13.494], [-5.633, 8.323, -11.673], [-7.689, 9.783, -11.661], [-7.761, 14.841, -11.627], [-5.671, 13.634, -11.616], [-9.65, 13.292, -11.612], [-0.054, 3.916, -11.599], [-2.02, 8.387, -11.572], [-3.8, 9.906, -11.522], [-3.732, 4.042, -11.549], [-2.02, 2.441, -11.404], [-1.926, 6.841, -9.725], [-5.695, 6.931, -9.702], [-0.068, 5.346, -9.678], [-3.823, 5.473, -9.665], [-7.71, 16.169, -9.638], [-7.638, 10.93, -9.614], [-5.746, 12.36, -9.613], [-9.655, 12.14, -9.59], [-3.802, 11.068, -9.544], [1.901, 6.618, -9.502], [-1.903, 8.171, -7.753], [-3.836, 4.104, -7.731], [1.889, 2.687, -7.702], [-5.71, 8.211, -7.722], [-3.796, 9.581, -7.706], [-7.654, 9.543, -7.703], [-0.049, 4.037, -7.712], [-1.958, 2.668, -7.675], [-7.71, 14.913, -7.668], [-5.749, 13.637, -7.662], [-5.746, 12.243, -5.767], [-1.92, 6.816, -5.798], [-5.74, 6.826, -5.794], [-9.628, 12.227, -5.769], [1.901, 6.783, -5.748], [-7.68, 10.89, -5.772], [-3.835, 5.44, -5.781], [-3.814, 10.895, -5.761], [-11.559, 10.87, -5.77], [-0.021, 5.42, -5.787], [-7.693, 9.519, -3.846], [-3.846, 4.08, -3.846], [-3.846, 9.519, -3.846], [-7.693, 14.959, -3.846], [0.0, 4.08, -3.846], [-5.77, 13.599, -3.846], [-1.923, 8.159, -3.846], [-5.77, 8.159, -3.846], [-9.616, 13.599, -3.846], [-1.923, 2.72, -3.846], [-5.77, 12.239, -1.923], [-1.923, 6.8, -1.923], [-5.77, 6.8, -1.923], [-9.616, 12.239, -1.923], [1.923, 6.8, -1.923], [-7.693, 10.879, -1.923], [-3.846, 5.44, -1.923], [-3.846, 10.879, -1.923], [-11.539, 10.879, -1.923], [0.0, 5.44, -1.923], [-7.693, 9.519, 0.0], [-3.846, 4.08, 0.0], [-3.846, 9.519, 0.0], [-7.693, 14.959, 0.0], [0.0, 4.08, 0.0], [-5.77, 13.599, 0.0], [-1.923, 8.159, 0.0], [-5.77, 8.159, 0.0], [-9.616, 13.599, 0.0], [-1.923, 2.72, 0.0], [-5.77, 12.239, 1.923], [-1.923, 6.8, 1.923], [-5.77, 6.8, 1.923], [-9.616, 12.239, 1.923], [1.923, 6.8, 1.923], [-7.693, 10.879, 1.923], [-3.846, 5.44, 1.923], [-3.846, 10.879, 1.923], [-11.539, 10.879, 1.923], [0.0, 5.44, 1.923], [-7.693, 9.519, 3.846], [-3.846, 4.08, 3.846], [-3.846, 9.519, 3.846], [-7.693, 14.959, 3.846], [0.0, 4.08, 3.846], [-5.77, 13.599, 3.846], [-1.923, 8.159, 3.846], [-5.77, 8.159, 3.846], [-9.616, 13.599, 3.846], [-1.923, 2.72, 3.846], [-5.767, 12.241, 5.78], [-1.906, 6.821, 5.793], [-5.744, 6.824, 5.778], [-9.645, 12.223, 5.756], [1.899, 6.784, 5.77], [-7.704, 10.888, 5.766], [-3.826, 5.457, 5.745], [-3.822, 10.9, 5.766], [-11.567, 10.855, 5.786], [-0.018, 5.408, 5.808], [-5.734, 8.237, 7.674], [-3.816, 4.128, 7.667], [-7.691, 9.522, 7.679], [-7.742, 14.907, 7.704], [1.874, 2.666, 7.691], [-5.782, 13.603, 7.71], [-3.794, 9.578, 7.706], [-1.875, 8.196, 7.73], [-0.05, 4.029, 7.757], [-1.963, 2.655, 7.723], [-3.825, 5.621, 9.488], [-9.663, 12.078, 9.536], [-3.771, 11.034, 9.579], [-7.682, 10.83, 9.627], [-5.718, 6.998, 9.649], [1.854, 6.68, 9.635], [-5.78, 12.257, 9.648], [-7.761, 16.183, 9.678], [-1.86, 6.881, 9.698], [-0.058, 5.317, 9.749], [-3.765, 4.321, 11.36], [-2.174, 2.634, 11.502], [-9.695, 13.252, 11.504], [-3.726, 9.879, 11.579], [-5.626, 8.369, 11.627], [-1.835, 8.312, 11.642], [-7.717, 9.61, 11.655], [-7.78, 14.818, 11.645], [-5.702, 13.452, 11.696], [-0.037, 3.854, 11.709], [-7.125, 7.225, 13.825], [-0.77, 5.991, 13.79], [-6.519, 11.339, 13.872], [-9.808, 10.064, 13.873], [-1.034, 1.86, 13.947], [-3.748, 8.493, 13.992], [-4.199, 4.359, 14.058], [2.169, 3.324, 14.051], [-1.858, 3.789, 15.028], [-7.68, 9.16, 15.055], [-7.168, 13.298, 15.052], [1.461, 5.302, 15.036], [-4.913, 6.374, 15.064], [-4.39, 10.496, 15.086], [-10.467, 11.96, 15.106], [-1.496, 7.784, 15.117], [-2.251, 4.822, 15.715], [-7.99, 10.223, 15.748], [-4.695, 11.569, 15.758], [-7.485, 14.36, 15.748], [1.071, 6.311, 15.75], [-5.252, 7.444, 15.742], [0.686, 2.14, 15.789], [-1.851, 8.813, 15.848], [-0.063, 4.119, 16.944], [-5.356, 13.591, 16.963], [-2.517, 10.848, 16.964], [-5.864, 9.439, 16.979], [3.334, 5.474, 16.97], [-8.698, 12.212, 16.963], [-3.011, 6.757, 16.957], [0.372, 8.193, 17.04], [-6.519, 11.465, 18.284], [-7.024, 7.381, 18.308], [2.153, 3.348, 18.257], [-9.872, 10.129, 18.287], [-0.772, 6.075, 18.265], [-1.251, 2.015, 18.268], [-3.685, 8.744, 18.287], [-4.148, 4.728, 18.298], [-6.858, 12.522, 18.937], [-7.357, 8.439, 18.96], [1.785, 4.402, 18.9], [-10.238, 11.191, 18.917], [-1.113, 7.124, 18.932], [-1.595, 3.072, 18.925], [-4.002, 9.798, 18.95], [-4.481, 5.778, 18.961], [-5.169, 7.734, 20.251], [-1.787, 9.121, 20.195], [-8.036, 10.436, 20.236], [-4.683, 11.794, 20.225], [0.582, 2.317, 20.175], [-7.575, 14.535, 20.185], [-2.27, 5.081, 20.192], [1.086, 6.384, 20.182], [-5.843, 9.701, 21.485], [-2.446, 11.091, 21.44], [-8.81, 12.442, 21.414], [-5.381, 13.808, 21.445], [-0.081, 4.32, 21.439], [3.261, 5.66, 21.454], [-2.95, 7.105, 21.492], [0.419, 8.408, 21.446], [-6.203, 10.754, 22.137], [-6.65, 6.652, 22.176], [-9.164, 13.5, 22.06], [-9.579, 9.412, 22.104], [-0.402, 5.38, 22.1], [-0.923, 1.273, 22.117], [-3.294, 8.163, 22.154], [-3.731, 4.035, 22.097]]}}, {"contact_face": "(112)", "contact_strains_percent": [4.6, -4.8], "area_angstrom2": 41.8, "formula": "C21Si54Y14", "electron_barrier_eV": 0.4, "hole_barrier_eV": 0.72, "interface_energy_J_per_m2": 0.13, "rough_electron_barriers_at_the_semiconductors_upper_and_lower_faces_from_the_field_in_its_middle_eV": [0.34, 0.46], "k_mesh": [4, 4, 1], "largest_force_eV_per_angstrom": 0.099, "relaxation_settled": true, "thickest_mixed_layer_angstrom": 0.0, "contact_atoms": 35, "contact_atoms_over_3.6_angstrom_from_the_semiconductors": 25, "structure_from_the_learned_potential": {"lattice_angstrom": [[3.846, 5.44, 0.0], [-3.846, 5.44, 0.0], [-0.003, 2.43, 38.234]], "species": ["C", "Y", "Y", "C", "C", "C", "Y", "Y", "Si", "Si", "Si", "Si", "Si", "Si", "Si", "Si", "Si", "Si", "Si", "Si", "Si", "Si", "Si", "Si", "Si", "Si", "Si", "Si", "Si", "Si", "Si", "Si", "Si", "Si", "Si", "Si", "Si", "Si", "Si", "Si", "Si", "Si", "Si", "Si", "Si", "Si", "Si", "Si", "Si", "Si", "Si", "Si", "Si", "Si", "Si", "Si", "Si", "Si", "Si", "Si", "Si", "Si", "Y", "Y", "C", "C", "C", "Y", "Y", "C", "C", "C", "C", "Y", "Y", "C", "C", "C", "C", "Y", "Y", "C", "C", "C", "C", "Y", "Y", "C", "C"], "cartesian_positions_angstrom": [[2.634, 6.866, -14.492], [2.083, 4.372, -14.032], [-1.743, 3.93, -14.041], [-1.737, 7.515, -14.046], [-1.735, 6.223, -14.04], [1.627, 6.844, -13.636], [0.145, 1.426, -12.385], [-0.134, 6.864, -12.175], [-0.082, 9.615, -11.568], [0.268, 4.086, -11.542], [-1.857, 3.2, -11.123], [-1.934, 6.838, -9.768], [0.01, 10.885, -9.596], [-0.003, 5.406, -9.59], [1.93, 6.841, -9.569], [-1.911, 8.125, -7.773], [-0.015, 9.519, -7.686], [-1.921, 2.754, -7.659], [0.029, 4.067, -7.67], [-1.919, 6.807, -5.798], [1.927, 6.805, -5.758], [-3.847, 5.446, -5.768], [0.007, 5.446, -5.764], [0.0, 9.519, -3.846], [0.0, 4.08, -3.846], [1.923, 2.72, -3.846], [-1.923, 2.72, -3.846], [-1.923, 6.8, -1.923], [1.923, 6.8, -1.923], [-3.846, 5.44, -1.923], [0.0, 5.44, -1.923], [0.0, 9.519, 0.0], [0.0, 4.08, 0.0], [-1.923, 8.159, 0.0], [-1.923, 2.72, 0.0], [-1.923, 6.8, 1.923], [1.923, 6.8, 1.923], [-3.846, 5.44, 1.923], [0.0, 5.44, 1.923], [0.0, 9.519, 3.846], [0.0, 4.08, 3.846], [-1.923, 8.159, 3.846], [-1.923, 2.72, 3.846], [-1.927, 6.797, 5.774], [1.921, 6.789, 5.75], [-3.85, 5.434, 5.781], [-0.005, 5.437, 5.774], [-1.928, 2.728, 7.644], [1.915, 2.711, 7.705], [-0.005, 4.074, 7.702], [-0.007, 9.51, 7.716], [1.919, 6.785, 9.52], [-1.933, 6.778, 9.622], [-0.006, 5.424, 9.64], [-0.011, -0.025, 9.665], [1.906, 8.017, 11.494], [1.895, 2.673, 11.547], [0.05, 4.187, 11.654], [-0.1, 9.637, 11.707], [0.465, 6.385, 12.927], [-0.682, 0.98, 12.946], [-2.043, 6.683, 13.497], [-1.945, 3.729, 14.076], [1.917, 4.034, 14.193], [1.797, 6.459, 14.305], [0.09, 3.879, 15.626], [0.156, 9.302, 15.628], [-0.212, 6.608, 15.917], [-0.361, 1.153, 16.007], [-0.832, 3.857, 16.531], [-0.785, 9.326, 16.531], [-2.092, 6.595, 17.534], [1.71, 6.598, 17.612], [1.218, 3.892, 18.079], [-2.637, 3.852, 18.08], [0.85, 1.162, 18.452], [0.772, 6.584, 18.5], [-0.614, 3.865, 19.755], [-0.582, 9.322, 19.718], [-1.035, 6.564, 20.129], [2.831, 6.607, 20.105], [-1.568, 3.862, 20.621], [2.369, 3.866, 20.635], [-2.892, 6.526, 21.716], [0.981, 6.64, 21.705], [0.553, 3.87, 22.244], [0.5, 9.298, 22.278], [0.042, 1.115, 22.624], [0.056, 6.606, 22.603]]}, "structure_relaxed_in_r2scan": {"lattice_angstrom": [[3.846, 5.44, 0.0], [-3.846, 5.44, 0.0], [-0.03, 2.408, 38.18]], "species": ["C", "Y", "Y", "C", "C", "C", "Y", "Y", "Si", "Si", "Si", "Si", "Si", "Si", "Si", "Si", "Si", "Si", "Si", "Si", "Si", "Si", "Si", "Si", "Si", "Si", "Si", "Si", "Si", "Si", "Si", "Si", "Si", "Si", "Si", "Si", "Si", "Si", "Si", "Si", "Si", "Si", "Si", "Si", "Si", "Si", "Si", "Si", "Si", "Si", "Si", "Si", "Si", "Si", "Si", "Si", "Si", "Si", "Si", "Si", "Si", "Si", "Y", "Y", "C", "C", "C", "Y", "Y", "C", "C", "C", "C", "Y", "Y", "C", "C", "C", "C", "Y", "Y", "C", "C", "C", "C", "Y", "Y", "C", "C"], "cartesian_positions_angstrom": [[2.632, 6.908, -14.463], [2.108, 4.388, -13.989], [-1.744, 3.973, -13.975], [-1.735, 7.546, -14.033], [-1.73, 6.255, -14.036], [1.611, 6.853, -13.634], [0.116, 1.454, -12.32], [-0.153, 6.88, -12.142], [-0.03, 9.626, -11.594], [0.25, 4.098, -11.552], [-1.851, 3.21, -11.047], [-1.957, 6.823, -9.749], [0.017, 10.862, -9.587], [-0.035, 5.394, -9.588], [1.919, 6.818, -9.563], [-1.917, 8.098, -7.754], [-0.036, 9.499, -7.681], [-1.924, 2.746, -7.66], [0.039, 4.051, -7.67], [-1.922, 6.795, -5.789], [1.925, 6.804, -5.755], [-3.85, 5.436, -5.771], [0.007, 5.439, -5.767], [0.0, 9.519, -3.846], [0.0, 4.08, -3.846], [1.923, 2.72, -3.846], [-1.923, 2.72, -3.846], [-1.923, 6.8, -1.923], [1.923, 6.8, -1.923], [-3.846, 5.44, -1.923], [0.0, 5.44, -1.923], [0.0, 9.519, 0.0], [0.0, 4.08, 0.0], [-1.923, 8.159, 0.0], [-1.923, 2.72, 0.0], [-1.923, 6.8, 1.923], [1.923, 6.8, 1.923], [-3.846, 5.44, 1.923], [0.0, 5.44, 1.923], [0.0, 9.519, 3.846], [0.0, 4.08, 3.846], [-1.923, 8.159, 3.846], [-1.923, 2.72, 3.846], [-1.926, 6.8, 5.776], [1.921, 6.797, 5.753], [-3.85, 5.433, 5.782], [-0.001, 5.435, 5.777], [-1.927, 2.736, 7.643], [1.918, 2.708, 7.707], [0.0, 4.077, 7.704], [-0.009, 9.517, 7.714], [1.919, 6.806, 9.533], [-1.932, 6.774, 9.63], [0.008, 5.424, 9.649], [-0.018, -0.022, 9.669], [1.903, 8.042, 11.512], [1.916, 2.668, 11.548], [0.062, 4.195, 11.666], [-0.077, 9.648, 11.71], [0.483, 6.417, 12.929], [-0.669, 0.994, 12.949], [-2.035, 6.636, 13.485], [-1.962, 3.71, 14.081], [1.933, 4.014, 14.178], [1.813, 6.435, 14.303], [0.118, 3.884, 15.646], [0.151, 9.325, 15.639], [-0.221, 6.608, 15.898], [-0.317, 1.136, 15.973], [-0.818, 3.871, 16.528], [-0.804, 9.34, 16.53], [-2.073, 6.588, 17.547], [1.733, 6.609, 17.599], [1.221, 3.872, 18.064], [-2.663, 3.851, 18.04], [0.839, 1.143, 18.437], [0.798, 6.584, 18.483], [-0.635, 3.862, 19.738], [-0.578, 9.309, 19.706], [-1.032, 6.56, 20.104], [2.83, 6.622, 20.098], [-1.594, 3.87, 20.593], [2.35, 3.856, 20.596], [-2.883, 6.512, 21.691], [0.959, 6.655, 21.687], [0.546, 3.857, 22.25], [0.485, 9.318, 22.287], [0.036, 1.125, 22.576], [0.03, 6.635, 22.572]]}}, {"contact_face": "(101)", "contact_strains_percent": [6.9, -1.4], "area_angstrom2": 41.8, "formula": "C24Si49Y17", "electron_barrier_eV": 0.22, "hole_barrier_eV": 0.9, "interface_energy_J_per_m2": 0.25, "k_mesh": [4, 4, 1], "largest_force_eV_per_angstrom": 0.058, "relaxation_settled": true, "thickest_mixed_layer_angstrom": 1.3, "contact_atoms": 41, "contact_atoms_over_3.6_angstrom_from_the_semiconductors": 28, "structure_from_the_learned_potential": {"lattice_angstrom": [[3.846, 5.44, 0.0], [-3.846, 5.44, 0.0], [-4.473, -0.576, 38.396]], "species": ["Y", "Y", "Y", "C", "C", "C", "C", "C", "C", "Y", "Y", "Y", "Si", "Si", "Si", "Si", "Y", "Si", "Si", "Si", "Si", "Si", "Si", "Si", "Si", "Si", "Si", "Si", "Si", "Si", "Si", "Si", "Si", "Si", "Si", "Si", "Si", "Si", "Si", "Si", "Si", "Si", "Si", "Si", "Si", "Si", "Si", "Si", "Si", "Si", "Si", "Si", "Si", "Si", "Si", "Si", "Si", "Si", "Y", "Si", "Si", "Si", "Si", "Y", "Y", "Y", "C", "C", "C", "C", "C", "C", "Y", "Y", "Y", "C", "C", "C", "C", "C", "C", "Y", "Y", "Y", "C", "C", "C", "C", "C", "C"], "cartesian_positions_angstrom": [[0.873, 3.137, -15.378], [0.813, 6.752, -15.371], [0.809, 10.342, -15.346], [-0.811, 4.914, -14.262], [2.928, 6.7, -14.202], [-0.82, 8.628, -14.135], [4.099, 6.716, -13.631], [0.312, 4.929, -13.571], [0.302, 8.583, -13.441], [-1.445, 6.733, -12.71], [2.558, 8.587, -12.53], [2.357, 4.929, -12.305], [0.156, 4.956, -10.017], [1.71, 10.509, -10.574], [1.104, 2.744, -10.338], [2.814, 7.238, -9.876], [0.062, 7.831, -9.91], [3.581, 5.142, -9.488], [0.053, 4.214, -7.738], [2.045, 8.187, -7.707], [1.853, 2.699, -7.766], [-1.941, 6.804, -5.806], [1.941, 6.812, -5.785], [-3.844, 5.451, -5.708], [0.002, 5.487, -5.772], [-0.032, 9.428, -7.509], [0.0, 9.519, -3.846], [0.0, 4.08, -3.846], [1.923, 2.72, -3.846], [-1.923, 2.72, -3.846], [-1.923, 6.8, -1.923], [1.923, 6.8, -1.923], [-3.846, 5.44, -1.923], [0.0, 5.44, -1.923], [0.0, 9.519, 0.0], [0.0, 4.08, 0.0], [-1.923, 8.159, 0.0], [-1.923, 2.72, 0.0], [-1.923, 6.8, 1.923], [1.923, 6.8, 1.923], [-3.846, 5.44, 1.923], [0.0, 5.44, 1.923], [0.0, 9.519, 3.846], [0.0, 4.08, 3.846], [-1.923, 8.159, 3.846], [-1.923, 2.72, 3.846], [-1.947, 6.769, 5.77], [1.94, 6.813, 5.765], [-3.868, 5.414, 5.775], [0.016, 5.467, 5.765], [-0.035, 9.438, 7.667], [-1.876, 2.77, 7.656], [0.026, 4.132, 7.702], [1.871, 2.694, 7.699], [0.011, 5.635, 9.551], [-0.092, 10.773, 9.576], [-2.045, 6.656, 9.57], [1.973, 6.922, 9.594], [1.577, 3.768, 10.962], [1.807, 7.934, 11.763], [0.451, 9.923, 11.825], [-2.162, 6.551, 12.052], [0.318, 6.037, 12.104], [3.003, 6.182, 13.986], [-0.864, 4.343, 14.047], [-0.71, 8.011, 14.068], [1.32, 4.344, 15.057], [-2.52, 6.178, 15.068], [1.369, 7.986, 15.153], [2.471, 4.374, 15.689], [-1.369, 6.182, 15.707], [-1.315, 2.524, 15.758], [0.835, 2.537, 16.874], [0.802, 6.16, 16.874], [-3.051, 4.369, 16.883], [-0.87, 7.993, 18.184], [2.95, 6.167, 18.173], [-0.894, 4.362, 18.162], [0.292, 7.987, 18.738], [0.272, 0.738, 18.716], [0.269, 4.347, 18.714], [-1.398, 2.544, 19.956], [-1.42, 6.169, 19.954], [2.416, 4.356, 19.964], [0.751, 2.545, 21.212], [0.725, 6.163, 21.182], [-3.118, 4.375, 21.186], [-1.928, 7.969, 21.76], [1.885, 6.182, 21.738], [-1.952, 4.359, 21.732]]}, "structure_relaxed_in_r2scan": {"lattice_angstrom": [[3.846, 5.44, 0.0], [-3.846, 5.44, 0.0], [-4.446, -0.511, 38.354]], "species": ["Y", "Y", "Y", "C", "C", "C", "C", "C", "C", "Y", "Y", "Y", "Si", "Si", "Si", "Si", "Y", "Si", "Si", "Si", "Si", "Si", "Si", "Si", "Si", "Si", "Si", "Si", "Si", "Si", "Si", "Si", "Si", "Si", "Si", "Si", "Si", "Si", "Si", "Si", "Si", "Si", "Si", "Si", "Si", "Si", "Si", "Si", "Si", "Si", "Si", "Si", "Si", "Si", "Si", "Si", "Si", "Si", "Y", "Si", "Si", "Si", "Si", "Y", "Y", "Y", "C", "C", "C", "C", "C", "C", "Y", "Y", "Y", "C", "C", "C", "C", "C", "C", "Y", "Y", "Y", "C", "C", "C", "C", "C", "C"], "cartesian_positions_angstrom": [[0.885, 3.088, -15.332], [0.829, 6.712, -15.324], [0.768, 10.306, -15.276], [-0.824, 4.889, -14.237], [2.934, 6.636, -14.143], [-0.832, 8.582, -14.067], [4.112, 6.703, -13.582], [0.285, 4.891, -13.534], [0.303, 8.516, -13.396], [-1.466, 6.694, -12.603], [2.564, 8.518, -12.504], [2.327, 4.914, -12.204], [0.107, 5.016, -10.01], [1.642, 10.31, -10.597], [1.138, 2.836, -10.222], [2.869, 7.272, -9.825], [0.128, 7.878, -9.888], [3.584, 5.171, -9.441], [0.035, 4.249, -7.731], [2.071, 8.175, -7.693], [1.853, 2.754, -7.754], [-1.947, 6.819, -5.812], [1.946, 6.811, -5.774], [-3.837, 5.457, -5.692], [-0.003, 5.508, -5.759], [-0.003, 9.431, -7.486], [0.0, 9.519, -3.846], [0.0, 4.08, -3.846], [1.923, 2.72, -3.846], [-1.923, 2.72, -3.846], [-1.923, 6.8, -1.923], [1.923, 6.8, -1.923], [-3.846, 5.44, -1.923], [0.0, 5.44, -1.923], [0.0, 9.519, 0.0], [0.0, 4.08, 0.0], [-1.923, 8.159, 0.0], [-1.923, 2.72, 0.0], [-1.923, 6.8, 1.923], [1.923, 6.8, 1.923], [-3.846, 5.44, 1.923], [0.0, 5.44, 1.923], [0.0, 9.519, 3.846], [0.0, 4.08, 3.846], [-1.923, 8.159, 3.846], [-1.923, 2.72, 3.846], [-1.941, 6.768, 5.769], [1.924, 6.798, 5.762], [-3.868, 5.409, 5.784], [0.005, 5.448, 5.726], [-0.029, 9.444, 7.69], [-1.89, 2.724, 7.667], [0.006, 4.099, 7.611], [1.877, 2.691, 7.686], [-0.019, 5.485, 9.497], [-0.048, 10.812, 9.601], [-1.986, 6.66, 9.569], [1.903, 6.873, 9.624], [1.62, 3.864, 10.953], [1.816, 7.954, 11.763], [0.486, 9.97, 11.889], [-2.059, 6.568, 12.028], [0.374, 6.088, 12.275], [3.053, 6.246, 13.993], [-0.884, 4.384, 14.087], [-0.709, 8.086, 14.096], [1.292, 4.362, 15.129], [-2.512, 6.217, 15.158], [1.356, 8.049, 15.202], [2.451, 4.429, 15.729], [-1.376, 6.223, 15.809], [-1.321, 2.556, 15.786], [0.816, 2.56, 16.939], [0.822, 6.206, 16.915], [-3.088, 4.396, 16.964], [-0.882, 8.039, 18.209], [2.961, 6.192, 18.208], [-0.906, 4.377, 18.173], [0.276, 8.001, 18.78], [0.269, 0.766, 18.786], [0.249, 4.393, 18.744], [-1.396, 2.567, 19.982], [-1.398, 6.206, 19.975], [2.4, 4.385, 20.008], [0.771, 2.576, 21.237], [0.752, 6.17, 21.225], [-3.108, 4.396, 21.188], [-1.911, 7.982, 21.795], [1.915, 6.222, 21.779], [-1.949, 4.377, 21.751]]}}, {"contact_face": "(112)", "contact_strains_percent": [4.6, -4.8], "area_angstrom2": 62.8, "formula": "C36Si75Y23", "electron_barrier_eV": 0.18, "hole_barrier_eV": 0.94, "interface_energy_J_per_m2": 0.47, "rough_electron_barriers_at_the_semiconductors_upper_and_lower_faces_from_the_field_in_its_middle_eV": [-0.07, 0.44], "k_mesh": [4, 4, 1], "largest_force_eV_per_angstrom": 0.118, "relaxation_settled": true, "thickest_mixed_layer_angstrom": 2.2, "contact_atoms": 59, "contact_atoms_over_3.6_angstrom_from_the_semiconductors": 40, "structure_from_the_learned_potential": {"lattice_angstrom": [[3.846, 5.44, 0.0], [-7.693, 5.44, 0.0], [-0.602, 2.278, 38.018]], "species": ["C", "C", "C", "Y", "Y", "Y", "C", "C", "C", "C", "C", "Y", "Y", "Y", "Si", "C", "Si", "Si", "Si", "Si", "Si", "Si", "Si", "Si", "Si", "Si", "Si", "Si", "Si", "Si", "Si", "Si", "Si", "Si", "Si", "Si", "Si", "Si", "Si", "Si", "Si", "Si", "Si", "Si", "Si", "Si", "Si", "Si", "Si", "Si", "Si", "Si", "Si", "Si", "Si", "Si", "Si", "Si", "Si", "Si", "Si", "Si", "Si", "Si", "Si", "Si", "Si", "Si", "Si", "Si", "Si", "Si", "Si", "Si", "Si", "Si", "Si", "Si", "Si", "Si", "Si", "Si", "Si", "Si", "Y", "Si", "Si", "Si", "Si", "Si", "Y", "Si", "C", "C", "Y", "Y", "C", "Y", "C", "C", "Y", "Y", "C", "C", "Y", "C", "C", "C", "C", "C", "Y", "Y", "Y", "C", "C", "C", "C", "C", "C", "Y", "Y", "Y", "C", "C", "C", "C", "C", "C", "Y", "Y", "Y", "C", "C", "C"], "cartesian_positions_angstrom": [[-4.513, 8.012, -14.569], [1.841, 6.261, -14.529], [-3.166, 4.385, -14.497], [0.421, 2.098, -14.19], [-2.129, 9.472, -14.069], [-0.769, 5.675, -13.943], [-4.853, 8.923, -13.717], [-3.51, 5.242, -13.589], [-2.289, 1.694, -13.606], [-6.784, 5.978, -12.392], [0.029, 3.612, -12.248], [-4.294, 6.92, -12.17], [2.168, 5.118, -12.177], [-2.535, 3.443, -11.976], [-1.584, 8.004, -11.663], [-0.334, 4.805, -11.6], [0.465, 2.019, -11.323], [-2.798, 9.96, -11.253], [-0.102, 5.438, -9.858], [-3.823, 5.402, -9.75], [-1.86, 1.366, -9.74], [-1.954, 6.887, -9.634], [-5.792, 6.866, -9.465], [-3.822, 10.809, -9.342], [-0.012, 4.114, -7.818], [-1.912, 2.71, -7.778], [-3.829, 4.123, -7.761], [-1.876, 8.173, -7.676], [1.898, 2.776, -7.595], [-3.824, 9.444, -7.513], [-1.899, 6.796, -5.771], [-5.768, 6.789, -5.742], [-1.936, 1.377, -5.802], [-3.829, 5.441, -5.788], [-0.008, 0.031, -5.712], [0.0, 5.423, -5.818], [-3.846, 4.08, -3.846], [-3.846, 9.519, -3.846], [0.0, 4.08, -3.846], [-1.923, 8.159, -3.846], [1.923, 2.72, -3.846], [-1.923, 2.72, -3.846], [-1.923, 6.8, -1.923], [-5.77, 6.8, -1.923], [-1.923, 1.36, -1.923], [-3.846, 5.44, -1.923], [0.0, 0.0, -1.923], [0.0, 5.44, -1.923], [-3.846, 4.08, 0.0], [-3.846, 9.519, 0.0], [0.0, 4.08, 0.0], [-1.923, 8.159, 0.0], [1.923, 2.72, 0.0], [-1.923, 2.72, 0.0], [-1.923, 6.8, 1.923], [-5.77, 6.8, 1.923], [-1.923, 1.36, 1.923], [-3.846, 5.44, 1.923], [0.0, 0.0, 1.923], [0.0, 5.44, 1.923], [-3.846, 4.08, 3.846], [-3.846, 9.519, 3.846], [0.0, 4.08, 3.846], [-1.923, 8.159, 3.846], [1.923, 2.72, 3.846], [-1.923, 2.72, 3.846], [-1.931, 6.786, 5.74], [-5.756, 6.813, 5.777], [-1.942, 1.346, 5.777], [-3.854, 5.456, 5.731], [0.009, 0.022, 5.77], [-0.015, 5.413, 5.816], [-3.871, 4.076, 7.602], [1.934, 2.749, 7.703], [-1.986, 2.705, 7.692], [-1.887, 8.126, 7.661], [-3.827, 9.528, 7.694], [-0.027, 4.026, 7.761], [-3.839, 5.466, 9.456], [-1.781, 6.634, 9.479], [-0.084, 0.188, 9.542], [-5.825, 6.802, 9.599], [1.753, 6.822, 9.635], [0.043, 5.165, 9.823], [-3.654, 8.351, 10.483], [-3.469, 4.617, 11.56], [-2.099, 2.538, 11.668], [-3.689, 10.67, 11.938], [-6.019, 7.567, 11.992], [-0.126, 3.738, 12.202], [-0.838, 6.705, 12.278], [-5.511, 4.246, 12.711], [-6.264, 6.025, 13.142], [-0.275, 4.767, 13.75], [2.069, 5.426, 13.893], [-3.913, 7.276, 13.899], [-1.501, 8.341, 13.964], [-2.696, 3.892, 14.174], [-4.766, 8.867, 15.295], [-1.939, 1.761, 15.347], [-6.279, 4.699, 15.62], [-0.739, 6.793, 15.704], [-4.126, 5.546, 15.779], [-2.908, 5.962, 15.805], [0.305, 3.123, 15.73], [2.627, 4.349, 16.19], [-2.268, 2.658, 16.26], [-1.577, 8.361, 17.328], [-6.708, 6.55, 17.229], [-0.229, 4.776, 17.352], [-2.993, 4.301, 17.756], [-4.311, 7.883, 17.686], [2.166, 6.1, 17.734], [-1.931, 9.211, 18.222], [0.729, 1.964, 18.164], [-0.533, 5.644, 18.253], [-3.632, 6.041, 19.331], [2.822, 4.111, 19.368], [-2.295, 2.366, 19.406], [-1.196, 7.372, 19.843], [-6.334, 5.505, 19.812], [0.115, 3.711, 19.82], [-3.904, 6.877, 20.267], [2.52, 5.003, 20.248], [-2.628, 3.265, 20.26], [-1.803, 9.101, 21.505], [0.782, 1.768, 21.404], [-0.528, 5.481, 21.434], [-3.249, 4.969, 21.892], [-4.478, 8.56, 21.926], [1.895, 6.78, 21.893], [-5.939, 4.499, 22.441], [0.463, 2.66, 22.276], [-0.829, 6.361, 22.335]]}, "structure_relaxed_in_r2scan": {"lattice_angstrom": [[3.846, 5.44, 0.0], [-7.693, 5.44, 0.0], [-0.581, 2.278, 37.992]], "species": ["C", "C", "C", "Y", "Y", "Y", "C", "C", "C", "C", "C", "Y", "Y", "Y", "Si", "C", "Si", "Si", "Si", "Si", "Si", "Si", "Si", "Si", "Si", "Si", "Si", "Si", "Si", "Si", "Si", "Si", "Si", "Si", "Si", "Si", "Si", "Si", "Si", "Si", "Si", "Si", "Si", "Si", "Si", "Si", "Si", "Si", "Si", "Si", "Si", "Si", "Si", "Si", "Si", "Si", "Si", "Si", "Si", "Si", "Si", "Si", "Si", "Si", "Si", "Si", "Si", "Si", "Si", "Si", "Si", "Si", "Si", "Si", "Si", "Si", "Si", "Si", "Si", "Si", "Si", "Si", "Si", "Si", "Y", "Si", "Si", "Si", "Si", "Si", "Y", "Si", "C", "C", "Y", "Y", "C", "Y", "C", "C", "Y", "Y", "C", "C", "Y", "C", "C", "C", "C", "C", "Y", "Y", "Y", "C", "C", "C", "C", "C", "C", "Y", "Y", "Y", "C", "C", "C", "C", "C", "C", "Y", "Y", "Y", "C", "C", "C"], "cartesian_positions_angstrom": [[-4.547, 8.024, -14.578], [1.813, 6.235, -14.563], [-3.188, 4.388, -14.474], [0.386, 2.086, -14.196], [-2.111, 9.468, -14.083], [-0.81, 5.706, -13.893], [-4.88, 8.944, -13.739], [-3.526, 5.291, -13.599], [-2.299, 1.681, -13.649], [-6.817, 5.962, -12.418], [0.019, 3.578, -12.224], [-4.311, 6.942, -12.175], [2.133, 5.128, -12.208], [-2.516, 3.442, -12.03], [-1.544, 8.019, -11.64], [-0.318, 4.817, -11.606], [0.448, 1.98, -11.316], [-2.908, 9.887, -11.294], [-0.081, 5.463, -9.845], [-3.778, 5.375, -9.764], [-1.861, 1.383, -9.723], [-1.945, 6.885, -9.616], [-5.778, 6.802, -9.448], [-3.818, 10.802, -9.344], [-0.009, 4.115, -7.82], [-1.905, 2.712, -7.751], [-3.815, 4.133, -7.751], [-1.864, 8.18, -7.674], [1.896, 2.754, -7.602], [-3.828, 9.436, -7.514], [-1.89, 6.8, -5.768], [-5.766, 6.785, -5.74], [-1.937, 1.374, -5.794], [-3.819, 5.441, -5.786], [-0.01, 0.025, -5.715], [0.003, 5.415, -5.816], [-3.846, 4.08, -3.846], [-3.846, 9.519, -3.846], [0.0, 4.08, -3.846], [-1.923, 8.159, -3.846], [1.923, 2.72, -3.846], [-1.923, 2.72, -3.846], [-1.923, 6.8, -1.923], [-5.77, 6.8, -1.923], [-1.923, 1.36, -1.923], [-3.846, 5.44, -1.923], [0.0, 0.0, -1.923], [0.0, 5.44, -1.923], [-3.846, 4.08, 0.0], [-3.846, 9.519, 0.0], [0.0, 4.08, 0.0], [-1.923, 8.159, 0.0], [1.923, 2.72, 0.0], [-1.923, 2.72, 0.0], [-1.923, 6.8, 1.923], [-5.77, 6.8, 1.923], [-1.923, 1.36, 1.923], [-3.846, 5.44, 1.923], [0.0, 0.0, 1.923], [0.0, 5.44, 1.923], [-3.846, 4.08, 3.846], [-3.846, 9.519, 3.846], [0.0, 4.08, 3.846], [-1.923, 8.159, 3.846], [1.923, 2.72, 3.846], [-1.923, 2.72, 3.846], [-1.929, 6.798, 5.75], [-5.757, 6.814, 5.773], [-1.94, 1.354, 5.775], [-3.852, 5.456, 5.736], [0.006, 0.023, 5.756], [-0.013, 5.421, 5.809], [-3.862, 4.083, 7.612], [1.933, 2.754, 7.687], [-1.971, 2.713, 7.691], [-1.888, 8.139, 7.665], [-3.832, 9.545, 7.674], [-0.019, 4.045, 7.757], [-3.827, 5.478, 9.468], [-1.768, 6.651, 9.48], [-0.082, 0.177, 9.532], [-5.84, 6.821, 9.596], [1.77, 6.832, 9.628], [0.052, 5.18, 9.821], [-3.659, 8.354, 10.497], [-3.446, 4.662, 11.575], [-2.089, 2.545, 11.672], [-3.71, 10.643, 11.956], [-5.987, 7.567, 12.006], [-0.104, 3.716, 12.235], [-0.828, 6.702, 12.311], [-5.521, 4.229, 12.674], [-6.294, 6.017, 13.107], [-0.266, 4.735, 13.781], [2.072, 5.424, 13.933], [-3.968, 7.177, 13.94], [-1.467, 8.365, 13.951], [-2.757, 3.889, 14.224], [-4.76, 8.85, 15.321], [-1.962, 1.749, 15.381], [-6.26, 4.701, 15.637], [-0.784, 6.78, 15.73], [-4.151, 5.531, 15.803], [-2.91, 5.952, 15.827], [0.286, 3.117, 15.772], [2.623, 4.346, 16.193], [-2.279, 2.652, 16.284], [-1.59, 8.359, 17.345], [-6.736, 6.527, 17.265], [-0.205, 4.764, 17.385], [-3.035, 4.337, 17.715], [-4.274, 7.81, 17.598], [2.166, 6.091, 17.719], [-1.946, 9.22, 18.224], [0.715, 1.974, 18.174], [-0.497, 5.658, 18.256], [-3.64, 6.044, 19.349], [2.854, 4.064, 19.349], [-2.289, 2.364, 19.42], [-1.208, 7.385, 19.819], [-6.316, 5.524, 19.804], [0.116, 3.717, 19.817], [-3.919, 6.888, 20.273], [2.553, 4.976, 20.201], [-2.635, 3.278, 20.244], [-1.79, 9.085, 21.487], [0.797, 1.764, 21.393], [-0.535, 5.502, 21.431], [-3.264, 4.983, 21.914], [-4.445, 8.552, 21.946], [1.9, 6.764, 21.864], [-5.934, 4.502, 22.406], [0.465, 2.677, 22.243], [-0.849, 6.385, 22.32]]}}], "notes_on_the_results": {"notes": ["the chemical potentials given are in the middle of the range that the two crystals allow; the search could add or remove atoms at those, as if from a reservoir, and the interface energy includes what that gained; had the two crystals been their only source, with pure elements left over, the same cells would give about 0.8 J/m², or less if those elements reacted in turn", "at electron barriers under 0.11 eV the Fermi level is inside r²SCAN's own conduction band, whose electrons may hold the barrier up", "in 1 of its 4 cells the two crystals have mixed, so the interface isn't abrupt: the barrier there is that of the mixed layer found, and not of the contact's own crystal and face, and the interface energy includes the heat of that reaction, as far as this thin cell and short search let it go"]}, "run_times": ["structure search with the learned potential PET-MAD, 8 runs (89 to 234 atoms): 429 to 891 s each on 16 vCPUs (AMD EPYC, Intel Xeon).", "r²SCAN relaxation in our DFT code, 4 runs (89 to 234 atoms): 34 to 301 s each on 16 vCPUs (AMD EPYC).", "r²SCAN single point in our DFT code (234 atoms): 544 s on 16 vCPUs (AMD EPYC).", "r²SCAN single point in our DFT code, 3 runs (89 to 134 atoms): 75 to 120 s each on 16 vCPUs (AMD EPYC)."]}